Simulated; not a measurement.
{"formula": "Ra2InO3Br", "space_group": "P4/nmm", "property": "refractive index and optical absorption", "method": {"name": "r²SCAN by independent particles, moved to HSE06's gap, without excitons, local fields, phonons or spin–orbit coupling", "program": "dft", "known_error": "In our tests on 54 crystals with direct gaps over 1.2 eV, it missed the refractive index measured below the gap by 3% on average, while Abbe numbers were about a quarter too high, and absorption near the edge was often only half the measured."}, "notes": ["The onsets share the error of HSE06's gap. In our tests on 31 oxides and halides of Zn, Cd, Ga, In, Ge, Sn or Sb, HSE06's gap was nearly always narrower than the measured one, by 0.55 eV on average.", "The remaining notes are on the crystal's structure and ground state.", "Nearly all the compounds of Ra from which the hull is built are copies of like elements' compounds, so a missing competing phase is likelier than usual.", "The gap of an oxide of Zn, Cd, In or tetravalent Sn in r²SCAN is often half the real one."], "caution": "Some of these results are doubtful; see the notes after them.", "structure": {"origin_choice": 2, "cell": {"a": 4.318, "c": 16.103}, "sites": [["Ra", "2c", 0.25, 0.25, 0.0916], ["Ra", "2c", 0.25, 0.25, 0.3383], ["In", "2c", 0.25, 0.25, 0.7955], ["O", "2c", 0.25, 0.25, 0.9251], ["O", "4f", 0.75, 0.25, 0.2262], ["Br", "2c", 0.25, 0.25, 0.576]], "relaxed_in": "r²SCAN", "starting_structure": "a guess, made by putting other elements into another crystal's structure, with its cell estimated from like compounds, by learned potentials and a fit to DFT's volumes"}, "values": {"refractive_index_at_long_wavelengths": 1.97, "electronic_permittivity": 3.89, "refractive_index_at_589_nm": 2.03, "refractive_index_at_589_nm_by_polarisation": {"across c": 2.03, "along c": 2.02}, "birefringence_at_long_wavelengths": 0.012, "birefringence_at_589_nm": 0.014, "abbe_number": 23, "onset_of_direct_absorption_at_1_per_μm_eV": 3.4, "onset_above_band_gap_eV": 0.54, "onset_of_direct_absorption_at_10_per_μm_eV": 4.15, "direct_absorption_at_589_nm_per_μm": 0, "efficiency_of_an_ideal_solar_cell_0.5_μm_thick_by_direct_absorption_percent": 1.4}, "ground_state": {"method": "r²SCAN", "program": "dft", "energy_above_hull_meV_per_atom": 0, "magnetic_order": "none"}, "notes_on_the_results": {"notes": ["Every transition is moved up by 0.85 eV, which makes the least direct gap 3.31 eV, as in HSE06. The band gap in HSE06 is 2.85 eV, and without phonons nothing is absorbed between the two.", "The transition across r²SCAN's least direct gap, at Γ, is forbidden or nearly so: its Kane energy 2|p|²/m is under 0.01 eV. The first transition at that point whose mean Kane energy is 1 eV or more lies 0.09 eV higher.", "The polarisations' onsets lie close together: their spread, from where one reaches 1 per μm to where all do, is 0.02 eV.", "Up to 10 eV, the mean ε₂, smoothed by 0.1 eV, has peaks of 1.0 at 3.9 eV and 5.0 at 8.6 eV.", "Sunlight (AM1.5G) offers 2.7 mA/cm² above the band gap of 2.85 eV, of which a film 500 nm thick on a mirror, with no reflection at its front, absorbs 0.6 by direct transitions. With only the radiative loss of a perfect absorber with that gap, a film's efficiency would be 1.4%. With so indirect a gap a real film also absorbs with a phonon's help, as silicon does, and could be far more efficient.", "Spin–orbit coupling, which is left out, narrows the least direct gap by 0.18 eV, and may move the onsets by as much."]}, "run_times": {"this_property": ["HSE06 single point with band energies (14 atoms, 36 k-points, bands at 4 k-points): 16 s on 32 vCPUs (Intel Xeon).", "r²SCAN single point with independent-particle optics, 2 runs (14 atoms, 64 k-points): 47 s (1 k-point for the optics, 44 empty bands) and 11 min (77 empty bands, k·p interpolation between the k-points) on 4 vCPUs (Intel Xeon).", "Together these used 55 vCPU-minutes."]}}